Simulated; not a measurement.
{"formula": "TlGdZnSe3", "space_group": "Cmcm", "property": "refractive index and optical absorption", "method": {"name": "r²SCAN+rVV10 by independent particles, moved to HSE06's gap, without excitons, local fields, phonons or spin–orbit coupling", "program": "dft", "known_error": "We have no test on magnets, and in our tests on 54 other crystals with direct gaps over 1.2 eV, it missed the refractive index measured below the gap by 3% on average."}, "notes": ["In a magnet one shift for all transitions is crude, and those within an ion's own shell, which colour many such crystals, are missing. If p, d or f levels of Tl form a band edge, spin–orbit coupling mixes them, which can brighten a weak or forbidden transition, though not one that parity forbids, and can shrink the spread between polarisations. r²SCAN+rVV10 misplaces the f levels of Gd, so the transitions from or to them are unreliable.", "Spin–orbit coupling, which is left out, narrows the band gap by an estimated 0.11 eV, and may move the onsets by as much.", "The onsets share the error of HSE06's gap. In our tests on 150 semiconductors to which it gave 1 to 4 eV, HSE06 missed the measured gap by 0.3 eV on average, and was up to about 1 eV too narrow in ionic ones.", "The remaining notes are on the crystal's structure and ground state.", "The gap in r²SCAN+rVV10 is typically 20 to 30% too narrow, by our tests.", "With spin–orbit coupling a gap in r²SCAN+rVV10 is usually too narrow, so it needn't be nearer the real one than the gap without.", "r²SCAN+rVV10 can choose the wrong magnetic order, or give one to a crystal that really has none."], "caution": "The crystal's structure or ground state is in some doubt; see the notes after the results.", "values": {"refractive_index_at_long_wavelengths": 2.64, "electronic_permittivity": 6.99, "refractive_index_at_589_nm": 2.86, "refractive_index_at_589_nm_by_polarisation": {"along a": 2.9, "along b": 2.83, "along c": 2.84}, "birefringence_at_long_wavelengths": 0.063, "birefringence_at_589_nm": 0.076, "abbe_number": null, "onset_of_direct_absorption_at_1_per_μm_eV": 2.8, "onset_above_band_gap_eV": 0.11, "onset_of_direct_absorption_at_10_per_μm_eV": 3.36, "direct_absorption_at_589_nm_per_μm": 0, "efficiency_of_an_ideal_solar_cell_0.5_μm_thick_by_direct_absorption_percent": 6.5}, "structure": {"cell": {"a": 4.111, "b": 14.351, "c": 10.936}, "sites": [["Tl", "4c", 0, 0.2512, 0.25], ["Gd", "4a", 0, 0, 0], ["Zn", "4c", 0, 0.5392, 0.25], ["Se", "4c", 0, 0.9347, 0.25], ["Se", "8f", 0, 0.3679, 0.5642]], "relaxed_in": "r²SCAN+rVV10", "starting_structure": "a calculated one from the Open Quantum Materials Database"}, "ground_state": {"method": "r²SCAN+rVV10", "program": "dft", "energy_above_hull_meV_per_atom": 31, "magnetic_order": "antiferromagnetic"}, "notes_on_the_results": {"notes": ["Every transition is moved up by 0.52 eV, which makes the least direct gap 2.73 eV, as in HSE06. The band gap in HSE06 is 2.69 eV, and without phonons nothing is absorbed between the two.", "The transition across r²SCAN+rVV10's least direct gap is weak: its Kane energy 2|p|²/m is 0.73 eV, as a mean over polarisations (0.00 along a, 2.2 along b and 0.00 along c). The first transition at that point whose mean Kane energy is 1 eV or more lies 0.66 eV higher.", "Some polarisation reaches 1 per μm at 2.74 eV, and at 3.11 eV all of them do, a spread of 0.37 eV. By axis, it is first reached at 3.07 eV along a, 2.74 eV along b and 3.11 eV along c.", "Up to 10 eV, the mean ε₂, smoothed by 0.1 eV, has a peak of 15 at 5.1 eV.", "The mean index rises by 0.1969 from 656 to 486 nm, for an Abbe number of 9.4, which doesn't count, since the crystal absorbs at or near those wavelengths.", "Sunlight (AM1.5G) offers 4.1 mA/cm² above the band gap of 2.69 eV, of which a film 500 nm thick on a mirror, with no reflection at its front, absorbs 2.9. With only the radiative loss of a perfect absorber with that gap, a film's efficiency would be 6.5%.", "The remaining notes are on the crystal's structure and ground state.", "The ground state's band edges weren't searched for again with spin–orbit coupling, so its gap with that may be too wide."]}, "run_times": {"this_property": ["HSE06 single point with band energies (24 atoms, 12 k-points, bands at 10 k-points, spin-polarised): 93 s on 32 vCPUs (Intel Xeon).", "r²SCAN+rVV10 single point with independent-particle optics (24 atoms, 72 k-points, 346 bands, k·p interpolation between the k-points, spin-polarised): 4.2 min on 16 vCPUs (Intel Xeon).", "r²SCAN+rVV10 single point with independent-particle optics (24 atoms, 72 k-points, 1 k-point for the optics, 91 empty bands, spin-polarised): 2.1 min on 16 vCPUs (Intel Xeon).", "Together these used 2.5 vCPU-hours."]}}